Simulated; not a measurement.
{"formula": "RaCoIO6", "space_group": "P312", "property": "relaxed structure and formation energy", "method": {"name": "r²SCAN", "program": "dft", "known_error": "On oxides and halides in our tests, it missed measured formation enthalpies by 0.07 eV per atom and volumes by 1% on average."}, "notes": ["DFT took every step of the relaxation. No distortion of lower symmetry was looked for, except any that an order of spins or orbitals brings, so the crystal may be unstable against one.", "The values with spin–orbit coupling rest on a further run, with no atom moved. All the others leave it out.", "The hull is built from a list of measured and predicted phases of these elements, in the same method. Most of those were relaxed by a learned potential and then loosely by DFT, which in a few left the potential's cell as it was.", "In our tests the cohesive energies of 22 transition metals missed by 0.4 eV per atom on average, and a compound carries its elements' errors in proportion.", "Our list of phases has no other structure of this formula, so none was compared.", "Nearly all the compounds of Ra from which the hull is built are copies of like elements' compounds, so a missing competing phase is likelier than usual.", "Radium has no stable isotope, so this crystal is radioactive.", "The gap in r²SCAN is typically 20 to 30% too narrow, by our tests."], "values": {"formation_energy_eV_per_atom": -1.355, "energy_above_hull_meV_per_atom": 0, "cohesive_energy_eV_per_atom": 4.08, "band_gap_eV": 2.06, "gap_is_direct": true, "least_direct_gap_eV": 2.06, "density_g_per_cm3": 6.3, "volume_Å3_per_atom": 14.87, "magnetic_order": "none", "formation_energy_with_spin_orbit_eV_per_atom": -1.346, "band_gap_with_spin_orbit_eV": 2.02, "least_direct_gap_with_spin_orbit_eV": 2.02, "dimensions_of_bonding": 3, "is_polar": false, "nearest_neighbours_Å": {"I–O": 1.9, "Co–O": 1.91, "Ra–O": 2.74}, "neighbours": {"Ra": "6 O at 2.74 Å [6 more O at 3.69 Å]", "Co": "6 O at 1.91 Å [CoO₆ octahedron, angles 80 to 98°]", "I": "6 O at 1.90 Å [IO₆ octahedron, angles 80 to 98°]", "O": "1 I at 1.90 Å, 1 Co at 1.91 Å (I–O–Co 100°) and 1 Ra at 2.74 Å"}, "lowest_mixture_of_other_formulas": [{"formula": "Ra(IO3)2", "space_group": "C2/c", "share_of_atoms": 0.438, "formation_energy_eV_per_atom": -1.111, "structure_is_by_analogy": true}, {"formula": "RaCo4O8", "space_group": "R-3m", "share_of_atoms": 0.361, "formation_energy_eV_per_atom": -1.57, "structure_is_by_analogy": true}, {"formula": "Ra5I2O12", "space_group": "Pnma", "share_of_atoms": 0.132, "formation_energy_eV_per_atom": -1.982, "structure_is_by_analogy": true}, {"formula": "O2", "space_group": "C2/m", "share_of_atoms": 0.069, "formation_energy_eV_per_atom": -0.028, "structure_is_from": "the Materials Project"}], "energy_above_that_mixture_meV_per_atom": -39}, "structure": {"cell": {"a": 5.054, "c": 6.049}, "sites": [["Ra", "1a", 0, 0, 0], ["Co", "1d", "1/3", "2/3", 0.5], ["I", "1f", "2/3", "1/3", 0.5], ["O", "6l", 0.3817, 0.002, 0.6765]], "relaxed_in": "r²SCAN", "before_relaxation": {"source": "a guess, made by putting other elements into another crystal's structure, with its cell estimated from like compounds, by learned potentials and a fit to DFT's volumes", "space_group": "P312", "cell": {"a": 5.099, "c": 5.918}, "sites": [["Ra", "1a", 0, 0, 0], ["Co", "1d", "1/3", "2/3", 0.5], ["I", "1f", "2/3", "1/3", 0.5], ["O", "6l", 0.3816, 0.0029, 0.6821]]}}, "notes_on_the_results": {"notes": ["Through its 6 O, Ra shares corners with 6 Co and 6 I. Through its 6 O, Co shares edges with 3 I, and corners with 6 Ra. Through its 6 O, I shares edges with 3 Co, and corners with 6 Ra.", "The formation energy is relative to bcc Ra, ferromagnetic fcc Co (lower in r²SCAN than its usual form), solid I₂ and O₂ molecules.", "The relaxed crystal is itself among the listed phases, one built by analogy with a form of BaCoIO₆.", "This is the lowest state found from five collinear starts. With the two compared states relaxed and with the full k-points, this state lies 519 meV per Co below parallel spins. Of the final runs with clear moments, the lowest is antiferromagnetic, with moments of up to 2.9 μB, and lies 492 meV per Co above the ground state.", "The band gap is direct, at a point near k = (0.33, 0.33, 0.03). Here k is in the reciprocal axes of the conventional cell."]}, "run_times": {"relaxation_and_ground_state": ["r²SCAN single point, 9 runs: from 5 s (9 atoms, 4×4×4 k-mesh) to 2.1 min (9 atoms, 7×7×7 k-mesh, spin-polarised) on 4 vCPUs, summing to 6.2 min.", "r²SCAN single point, 3 runs (18 atoms, spin-polarised): from 18 s (96 k-points, light settings) to 1.7 min (147 k-points) on 16 vCPUs, summing to 2.4 min.", "r²SCAN relaxation, 6 runs (spin-polarised): from 20 s (9 atoms, 150 k-points, 2 steps) to 4.4 min (18 atoms, 72 k-points, 9 steps) on 16 vCPUs (Intel Xeon), summing to 11 min.", "r²SCAN single point with band energies, 3 runs (9 atoms, 81 k-points): from 32 s (bands at 32 k-points) to 46 s (bands at 68 k-points) on 4 vCPUs (Intel Xeon), summing to 1.9 min.", "r²SCAN+SOC single point with band energies (9 atoms, 4×4×4 k-mesh, bands at 11 k-points): 24 s on 4 vCPUs (AMD EPYC).", "Together these used 4.0 vCPU-hours."]}}